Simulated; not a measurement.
{"formula": "NaPdH2F8", "space_group": "P-1", "property": "orbital make-up of the electronic states", "method": {"name": "r²SCAN+rVV10, with Löwdin's projections of the states", "program": "our DFT code", "known_error": "In our tests on 61 crystals, our DFT code and VASP agreed within 0.05 eV on a centre and 1 point on a share nine times in ten, but another choice of orbitals often changes a share by 10 to 60% of itself, and typically moves a centre by 0.1 eV, or by 0.3 for an early metal's d and 0.7 for a metal's p."}, "notes": ["Our DFT code projects the states on free atoms' orbitals, made orthogonal by Löwdin's method, and our own script averages over energy, so counts and shares are approximate.", "A shell's centre is the mean energy of the middle 80% of its filled states, over all its element's atoms, and its marks are the means around their 10% and 90% points. Its count includes its share of the bonds, so a formally empty shell has one too.", "What a shell has below the lowest energy that is counted, as in the 2s bands of N, O and F, is left out, so its count can be short.", "Energies are from the valence-band top, and states are counted down to −12 eV. A shell may have gaps between its marks, so its centre is a mean and needn't be a level. Weight in a distant band can pull a mark far out, and the centre too.", "The shares of the highest filled and the lowest empty state are means over any states that are degenerate with them. Those within 0.3 eV can differ, since a flatter band nearby can outweigh that state.", "The rest of the states lies in shells that aren't named, such as most elements' outer s, or in no orbital, as between the atoms. Most metals' empty p shells aren't projected on, so their neighbours' counts and shares take in part of that weight.", "The remaining notes are on the crystal's structure and ground state.", "Without a U, the gap in r²SCAN+rVV10 of a compound with moments on an open d shell can be several times too narrow.", "r²SCAN+rVV10 can choose the wrong magnetic order, or give one to a crystal that really has none."], "caution": "The crystal's structure or ground state is in some doubt; see the notes after the results.", "structure": {"cell": {"a": 4.615, "b": 4.805, "c": 6.698, "alpha": 95.31, "beta": 91.25, "gamma": 107.61}, "sites": [["Na", "1a", 0, 0, 0], ["Pd", "1b", 0, 0, 0.5], ["H", "2i", 0.2829, 0.5607, 0.8331], ["F", "2i", 0.2339, 0.2174, 0.31], ["F", "2i", 0.2417, 0.2368, 0.725], ["F", "2i", 0.2406, 0.7529, 0.4925], ["F", "2i", 0.2989, 0.7048, 0.9432]], "relaxed_in": "r²SCAN+rVV10", "starting_structure": "a calculated one from the Alexandria database"}, "values": {"filled_shells": {"Pd 4d": {"electrons_per_atom": 7.3, "centre_eV": -4.28, "lower_mark_eV": -6.2, "upper_mark_eV": -0.3}, "H 1s": {"electrons_per_atom": 0.2, "centre_eV": -5.74, "lower_mark_eV": -6.4, "upper_mark_eV": -4.6}, "F 2p": {"electrons_per_atom": 5.5, "centre_eV": -2.35, "lower_mark_eV": -5.4, "upper_mark_eV": -0.9}}, "shares_within_0.3_eV_of_the_valence_band_top_percent": {"F 2p": 64, "Pd 4d": 34, "the rest": 2}, "shares_within_0.3_eV_of_the_conduction_band_bottom_percent": {"F 2p": 63, "Pd 4d": 35, "the rest": 2}, "shares_of_the_highest_filled_state_percent": {"F 2p": 67, "Pd 4d": 32, "the rest": 2}, "shares_of_the_lowest_empty_state_percent": {"F 2p": 60, "Pd 4d": 38, "the rest": 2}, "other_spins_edge_below_the_valence_band_top_eV": 0.15, "other_spins_edge_above_the_conduction_band_bottom_eV": 2.32, "top_and_bottom_have_opposite_spins": false}, "ground_state": {"method": "r²SCAN+rVV10", "program": "our DFT code", "energy_above_hull_meV_per_atom": 22, "magnetic_order": "ferromagnetic", "kind_of_order_is_decided_in_this_method": false}, "notes_on_the_results": {"notes": ["The remaining notes are on the crystal's structure and ground state.", "The magnetic order is undecided, since the lowest states are too close to rank with confidence."]}, "run_times": {"this_property": ["Our DFT code, r²SCAN+rVV10 single point with density of states (12 atoms, 245 k-points, 1,404-point k-mesh for the density of states, spin-polarised): 87 s on 16 vCPUs (Intel Xeon)."]}}